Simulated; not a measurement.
{"material": "amorphous In₆₆Sn₂₃Zr₁₁ oxide", "nominal_atomic_percent": {"In": 24.72, "O": 62.55, "Sn": 8.61, "Zr": 4.12}, "how_its_cells_were_made": "The learned potential PET-MAD-S 1.6 cooled 6 melts of about 97 atoms (starting temperature 3600 to 4200 K) at 80 to 280 K/ps, with its pressure corrected to DFT's, to 45% of their starting temperature, and then to 300 K in a few ps. VASP, in r²SCAN+rVV10 without spin, then relaxed each glass's atoms and volume at 0 K. Springs kept the hot anions from pairing. So fast a quench leaves more disorder than a real glass has, and the composition may really crystallise or unmix.", "cell": "Number 3 of 6. One cell's values scatter about the glass's.", "atoms_in_the_cell": {"In": 24, "O": 60, "Sn": 8, "Zr": 4}, "structure": {"method": "A learned potential's quench, last relaxed in r²SCAN+rVV10 by our DFT code.", "cubic_cell_side_angstrom": 10.821, "positions_angstrom": {"In": [[0.29, 2.19, 3.56], [1.43, 4.3, 0.47], [2.39, 9.85, 3.38], [6.1, 7.58, 8.41], [1.15, 4.35, 8.12], [8.67, 0.19, 7.04], [4.31, 4.99, 10.16], [7.63, 8.2, 1.06], [9.55, 2.34, 9.84], [2.54, 1.46, 1.31], [8.83, 5.11, 2.91], [5.31, 10.44, 6.59], [4.08, 8.95, 0.24], [6.75, 2.52, 1.22], [6.65, 3.11, 7.93], [2.25, 7.27, 8.91], [8.07, 5.24, 10.65], [6.28, 5.37, 5.47], [1.5, 10.45, 9.36], [0.17, 5.99, 5.38], [10.06, 0.17, 1.21], [3.59, 7.49, 5.95], [3.95, 1.83, 9.31], [5.53, 8.5, 3.44]], "O": [[4.38, 7.21, 9.74], [8.3, 9.86, 8.77], [1.04, 0.31, 2.4], [1.57, 5.21, 4.05], [8.26, 1.58, 5.47], [0.84, 5.94, 1.52], [6.59, 7.3, 4.77], [7.93, 7.65, 7.11], [6.06, 4.77, 0.45], [2.47, 8.64, 7.42], [7.95, 3.66, 9.4], [7.75, 7.17, 9.73], [4.41, 9.2, 5.07], [4.87, 3.27, 2.28], [7.15, 10.05, 5.61], [2.62, 0.82, 8.0], [5.43, 9.58, 8.48], [5.12, 6.41, 6.98], [9.35, 1.09, 2.89], [4.89, 3.78, 5.21], [7.62, 9.27, 3.13], [9.48, 1.95, 7.79], [9.87, 3.9, 4.23], [6.02, 7.17, 1.89], [2.32, 5.34, 9.53], [1.09, 8.33, 2.29], [0.0, 9.76, 8.03], [7.64, 4.14, 6.45], [1.81, 7.93, 4.72], [3.24, 0.1, 10.59], [2.63, 2.64, 4.33], [4.35, 1.19, 5.73], [3.06, 3.04, 10.75], [6.62, 1.03, 7.88], [1.82, 10.6, 5.26], [9.66, 9.7, 5.42], [1.88, 8.6, 10.5], [6.85, 4.85, 3.48], [5.68, 1.54, 10.47], [0.3, 0.96, 10.43], [9.5, 9.1, 0.57], [10.79, 7.08, 9.54], [10.4, 4.67, 6.87], [0.02, 3.93, 9.81], [4.8, 3.64, 8.6], [3.48, 5.66, 1.42], [8.23, 1.01, 0.12], [9.02, 6.54, 1.28], [10.54, 7.49, 6.79], [3.77, 0.6, 2.79], [0.3, 1.94, 5.63], [3.7, 8.51, 2.32], [6.16, 9.5, 0.31], [1.07, 2.87, 1.84], [9.39, 6.76, 4.27], [2.48, 3.32, 6.94], [8.5, 3.72, 1.31], [4.06, 6.12, 4.07], [6.45, 1.38, 3.14], [2.22, 5.89, 6.61]], "Sn": [[5.28, 5.3, 2.32], [6.78, 0.01, 9.73], [8.28, 8.2, 5.16], [9.42, 3.12, 6.09], [7.9, 0.33, 3.98], [2.29, 1.52, 6.1], [4.65, 2.07, 3.89], [3.01, 4.47, 5.29]], "Zr": [[9.41, 8.09, 8.46], [2.29, 6.72, 2.81], [0.78, 9.13, 6.21], [0.09, 7.63, 0.73]]}}, "density": {"method": "The volume that VASP's r²SCAN+rVV10 gave after the learned potential's quench.", "known_error": "It was 4% from the measured density (root mean square) in 45 oxide glasses and dense films.", "g_per_cm3": 6.59}, "thermal_conductivity": {"method": "Calculated by the harmonic theory of Allen and Feldman, in r²SCAN+rVV10 without spin, by our plane-wave PAW DFT code. That relaxed the cell's atoms again at its volume, to 0.003 eV/Å, and found its force constants by perturbation theory, at 500 eV and Γ. They were interpolated to 4×4×4 wavevectors, with the long-ranged forces of the Born charges. A mode's diffusivity sums its couplings to the others by the heat flux, and we gave that sum's delta function a Gaussian's standard deviation of 1.1 meV, which is four spacings of the lower half of the modes. The modes have Bose–Einstein statistics, and the structure is frozen at every temperature. Anharmonicity, the long free paths of sound waves, any electrons' heat and a film's interfaces are left out.", "known_error": "It usually reads low, and it failed its check on films. For about 55 bulk oxide glasses at room temperature, it gave a median 0.8 of the measured value, and 0.65 to 1.1 for eight in ten. About a quarter of those were measured as diffusivities, which we multiplied by our own heat capacities. For 19 oxide and nitride films the median was 0.8 too, but that range was 0.5 to 1.6, and it predicted the changes between one laboratory's films no better than assuming none. In–Zn and In–Ga–Zn oxides read 0.45 to 0.75, and no oxide of Hf or Zr could be checked. Other temperatures are nearly unchecked, and the cold values can be much lower still, as Si₃N₄'s was at 100 K.", "at_300_k_w_per_m_k": 0.777, "along_x_y_and_z_at_300_k_w_per_m_k": [0.764, 0.788, 0.779], "by_temperature_w_per_m_k": {"100 K": 0.429, "150 K": 0.566, "200 K": 0.663, "250 K": 0.73, "300 K": 0.777, "400 K": 0.834, "500 K": 0.865, "600 K": 0.883}}, "dielectric_response": {"method": "Perturbation theory in r²SCAN+rVV10 by our DFT code, on a shifted 2×2×2 mesh, with the ions' part from the harmonic modes at Γ. One soft mode can dominate that part in a cell.", "known_error": "These weren't themselves checked against measurements. In 356 oxide cells both constants were a median 2% above those of a method in VASP, whose static constant erred by about 25% against measured oxides. That one was 1.6 to 1.8 times too high for five of nine films with much La or Zr, and only 0.4 to 0.6 of the four highest measured constants, those of Nb₂O₅, SrTa₂O₆, LaLuO₃ and a bismuth borate.", "electronic_dielectric_constant": 4.38, "static_dielectric_constant": 17.3, "mean_born_charges_e": {"In": 3.3, "O": -2.19, "Sn": 4.06, "Zr": 4.96}}, "notes_on_the_results": {"remarks": ["3 of the 6 melts showed Bragg peaks at first, and ended amorphous only when cooled again, faster."]}, "run_times": ["r²SCAN+rVV10 relaxation, perturbation theory with a field and Allen–Feldman sums in our DFT code (96 atoms): 522 s on 16 vCPUs (AMD EPYC)."]}